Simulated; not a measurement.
{"formula": "In2Cr2TiS6", "space_group": "C2/m", "property": "Bader charges", "method": {"name": "r²SCAN, with Bader's analysis of the density", "program": "our DFT code", "known_error": "In our tests on over 100 crystals, our DFT code's and VASP's mean charges of an element differed by 0.01 e in the median, and by about 0.3 e at most, in perchlorates, where our DFT code's match a calculation with all the electrons."}, "notes": ["A Bader charge is not an oxidation state: in a salt it's usually smaller, and in an alloy it also counts how the atoms share the space.", "Our own script averages the atoms' charges, and gives any maximum of the density on a bond between two like atoms of a non-metal or metalloid to those atoms.", "The remaining notes are on the crystal's structure and ground state.", "r²SCAN can choose the wrong magnetic order, or give one to a crystal that really has none."], "caution": "The crystal's structure or ground state is in some doubt; see the notes after the results.", "structure": {"cell": {"a": 6.035, "b": 10.507, "c": 7.619, "beta": 105.29}, "sites": [["In", "4g", 0, 0.1633, 0], ["Cr", "4h", 0, 0.3316, 0.5], ["Ti", "2c", 0, 0, 0.5], ["S", "4i", 0.2766, 0, 0.3168], ["S", "8j", 0.2289, 0.1674, 0.6846]], "relaxed_in": "r²SCAN", "starting_structure": "a calculated one from the Alexandria database"}, "values": {"mean_charges_e": {"In": 0.76, "Cr": 1.4, "Ti": 1.87, "S": -1.03}, "mean_basin_volumes_Å3": {"In": 26.3, "Cr": 9.7, "Ti": 8.9, "S": 24.9}}, "ground_state": {"method": "r²SCAN", "program": "our DFT code", "energy_above_hull_meV_per_atom": 58, "magnetic_order": "antiferromagnetic", "kind_of_order_is_decided_in_this_method": false}, "notes_on_the_results": {"notes": ["The remaining notes are on the crystal's structure and ground state.", "In its magnetic order, a distortion strains the crystal by up to 0.2% and shifts atoms by up to 0.01 Å, which is averaged out in the structure that is given.", "Without a U, the gap in r²SCAN of a compound with moments on an open d shell can be several times too narrow."]}, "run_times": {"this_property": ["Our DFT code, r²SCAN single point with Bader charges (22 atoms, 96 k-points, spin-polarised): 81 s on 16 vCPUs (AMD EPYC)."]}}